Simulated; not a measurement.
{"material": "amorphous Si₅₇B₄₃ at 2.171 g/cm³", "nominal_atomic_percent": {"B": 43.0, "Si": 57.0}, "how_its_cells_were_made": "Learned potentials (NEPs) cooled 6 melts of about 100 atoms (starting temperature 2200 to 2500 K) at 5.1 to 20 K/ps, at the stated density. Of several coolings of each, the amorphous one of lowest energy was annealed by the learned potential PET-MAD. The amorphous ones were 6 from NEP89. VASP, in r²SCAN+rVV10 without spin, then relaxed each glass's atoms at 0 K. Springs hindered gas molecules from forming while it was hot. The density is an input. So fast a quench leaves far more dangling bonds than a real film has, and the composition may really crystallise or unmix.", "cell": "Number 2 of 6. One cell's values scatter about the glass's.", "atoms_in_the_cell": {"B": 44, "Si": 58}, "structure": {"method": "A learned potential's quench, last relaxed in r²SCAN+rVV10 by our DFT code.", "cubic_cell_side_angstrom": 11.72, "positions_angstrom": {"B": [[0.56, 5.56, 10.83], [3.32, 3.25, 4.36], [5.26, 4.33, 0.24], [5.44, 6.95, 8.71], [11.42, 8.26, 11.62], [8.23, 3.44, 10.95], [7.82, 4.39, 2.29], [2.96, 7.1, 10.94], [9.5, 1.35, 1.75], [8.61, 10.63, 11.12], [5.27, 4.67, 6.95], [9.92, 5.61, 0.58], [1.66, 6.57, 9.85], [5.76, 5.14, 8.6], [8.88, 2.82, 0.97], [6.55, 7.81, 7.5], [0.0, 7.17, 10.17], [4.2, 5.14, 1.43], [1.58, 1.92, 1.58], [11.24, 6.53, 0.09], [10.51, 5.4, 2.62], [2.53, 2.06, 0.11], [7.5, 6.53, 6.7], [1.06, 5.8, 0.8], [6.97, 4.9, 7.32], [0.2, 7.53, 1.45], [2.9, 6.18, 0.83], [1.81, 7.0, 1.82], [5.34, 0.47, 3.6], [8.66, 7.95, 1.61], [4.32, 5.92, 7.8], [6.16, 7.23, 5.75], [9.44, 4.4, 1.73], [1.09, 8.84, 0.86], [9.74, 3.94, 11.68], [6.41, 5.48, 5.73], [7.05, 6.36, 8.41], [2.28, 5.5, 11.09], [3.4, 5.37, 4.88], [4.78, 0.1, 2.16], [0.85, 2.16, 0.01], [4.68, 5.97, 5.93], [8.67, 5.2, 11.09], [6.0, 0.72, 5.01]], "Si": [[5.75, 1.2, 10.3], [10.29, 7.42, 2.75], [1.54, 8.63, 10.61], [5.62, 6.29, 0.45], [3.95, 1.39, 5.32], [0.72, 4.94, 2.55], [6.17, 8.79, 4.42], [3.93, 8.83, 3.42], [2.22, 8.41, 6.95], [4.48, 4.42, 3.29], [3.04, 0.43, 1.33], [10.45, 10.21, 7.97], [11.56, 3.67, 10.84], [4.8, 7.68, 10.48], [5.19, 9.85, 1.67], [10.36, 7.79, 8.74], [4.55, 7.77, 6.98], [6.05, 3.77, 10.22], [0.1, 3.24, 6.58], [8.88, 2.25, 9.2], [10.35, 8.26, 5.02], [9.45, 8.91, 11.69], [9.9, 4.47, 6.18], [9.11, 10.16, 6.03], [3.59, 0.28, 10.68], [6.73, 4.22, 4.09], [2.33, 6.23, 7.99], [8.59, 6.57, 9.66], [11.21, 2.53, 8.81], [6.19, 0.9, 0.96], [6.74, 3.15, 1.0], [0.16, 0.69, 10.38], [2.05, 4.53, 6.39], [7.82, 6.15, 1.19], [11.42, 0.86, 1.2], [0.07, 1.7, 4.82], [1.22, 10.51, 7.45], [5.03, 9.93, 11.06], [3.93, 3.21, 6.65], [9.56, 1.76, 3.78], [1.21, 10.7, 1.7], [1.97, 10.16, 3.89], [1.81, 0.15, 5.49], [1.58, 2.9, 3.38], [6.94, 10.79, 9.94], [1.79, 10.88, 9.66], [7.42, 9.36, 2.36], [7.22, 9.71, 7.76], [9.67, 11.7, 9.77], [9.55, 6.74, 6.63], [3.38, 3.86, 11.54], [8.23, 11.45, 1.26], [6.71, 10.69, 5.72], [2.42, 6.81, 3.77], [9.43, 4.13, 3.81], [8.11, 3.22, 7.13], [1.02, 8.29, 4.93], [7.44, 2.13, 5.08]]}}, "density": {"method": "It's an input.", "g_per_cm3": 2.17}, "pressure": {"method": "The static pressure at that density, in r²SCAN+rVV10 by our DFT code.", "known_error": "It was within 1.5 GPa of VASP's in 19 films. It depends on the quench, and isn't a prediction of a deposited film's stress.", "gpa": -3.9}, "thermal_conductivity": {"method": "Calculated by the harmonic theory of Allen and Feldman, in r²SCAN+rVV10 without spin, by our plane-wave PAW DFT code. That relaxed the cell's atoms again at its volume, to 0.003 eV/Å, and found its force constants by perturbation theory, at 500 eV and the k-point (¼, ¼, ¼). They were interpolated to 4×4×4 wavevectors. The long-ranged forces of the Born charges are left out in this cell, where the filled and empty levels at that k-point, which may be a defect's, lie within 0.5 eV, and the levels there are smeared by 0.05 eV. A mode's diffusivity sums its couplings to the others by the heat flux, and we gave that sum's delta function a Gaussian's standard deviation of 1.3 meV, which is four spacings of the lower half of the modes. The modes have Bose–Einstein statistics, and the structure is frozen at every temperature. Anharmonicity, the long free paths of sound waves, any electrons' heat and a film's interfaces are left out.", "known_error": "It failed its check, and can read far too low. For 17 films of silicon nitride, silicon and carbon at room temperature, it gave a median 0.7 of the measured value, and 0.4 to 1.0 for eight in ten. It told them apart no better than one constant does. Hydrogenated silicon came out at a third of the measured value, and a bulk diamond-like carbon at under a tenth. Three carbon films read 0.8 to 1.5 at room temperature, and 0.4 to 0.9 at 100 K.", "cautions": ["Some of these results are doubtful; see the notes after them."], "at_300_k_w_per_m_k": 0.708, "along_x_y_and_z_at_300_k_w_per_m_k": [0.77, 0.691, 0.664], "by_temperature_w_per_m_k": {"100 K": 0.398, "150 K": 0.541, "200 K": 0.625, "250 K": 0.676, "300 K": 0.708, "400 K": 0.745, "500 K": 0.764, "600 K": 0.775}, "notes_on_the_results": {"cautions": ["In this cell, halving or doubling the Gaussian changes the value at 100 K by 17%."]}}, "run_times": ["r²SCAN+rVV10 relaxation, perturbation theory and Allen–Feldman sums in our DFT code (102 atoms): 572 s on 16 vCPUs (AMD EPYC)."]}